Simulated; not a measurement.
{"material": "amorphous Ga₀.₈Ho₀.₂O₁.₅ on GaN", "family": "amorphous insulators on GaN and silicon carbide", "design": {"channel": "GaN", "host": "Ga", "guest": "Ho", "share": 0.2, "nitrogen": 0}, "what": "one cell of amorphous Ga₀.₈Ho₀.₂O₁.₅", "formula": "Ga37Ho9O69", "method": "Quenched from the melt with the learned potential PET-MAD, which also gave the vibrations, and relaxed with its cell in r²SCAN (our DFT code). The gap with vibrations is from one snapshot, so its difference from the gap at rest is noisy. A gap is at Γ. It passes over one filled level for every 20 anions, and up to as many empty ones that are spread over fewer than ten atoms. The optical permittivity is from r²SCAN in VASP.", "check_against_measurements": {"summary": "Barriers for holes were compared with 18 photoemission values from three groups, mostly of simple oxides on GaN. A change of insulator within one group's values was 0.63 eV off, against 1.03 eV for predicting no change, but among the metal oxides alone it was hardly better than predicting no change. Barriers for electrons failed the same check (1.6 eV off, no better than no change), and oxynitrides, the interface's own dipole and the other properties are unchecked.", "properties": {"barrier for holes": {"bar": "missed, with an error in a change of 0.63 eV, where 0.5 was allowed and predicting no change gives 1.03", "least_change_taken_as_resolved": "0.65 eV"}}, "failed": {"barrier for electrons": "an error in a change of 1.63 eV, against a bar of 0.50 and 1.60 for predicting no change"}}, "known_limit": "Against 12 measured cases on GaN and SiC, ten of this method's conduction edges were within about 0.8 eV, as often high as low. MgO's was about 3 eV too low, and that of an oxide of Al and Ti 1.5 eV too high. So a change in the barrier for electrons between insulators was no better than predicting none. Where our DFT code holds a lanthanide's 4f shell in the core, it uses pslibrary's PAW files with an added f projector. That projector was set by agreement with VASP, so a repeat in VASP isn't wholly independent.", "caveats": ["The learned potential treated Ho as Y. DFT has Ho with its 4f shell in the core, so the edges leave out any 4f levels.", "By our own rule, a cell is partly crystallised if its cations' strongest Bragg peak is over half a perfect crystal's. Glassy ones have 0.15 to 0.4 of it, and some lie between.", "The hybrid's gaps of these glasses can miss those of real films by about 2 eV either way. Silica's is 9.9 eV against a measured 8.9 (Afanas'ev and Stesmans, 2000), and MgO's barriers on GaN are 2.3 eV for holes and 0.1 for electrons, against a measured 1.2 and 2.8 (Supardan and colleagues, 2019)."], "quench_ps": 13.8, "partly_crystallised": false, "density_g_cm3": 5.778, "optical_permittivity_zz": 3.518, "gap_ev": {"r2scan": 2.777, "hse06": 3.877, "dielectric_dependent_pbe0": 4.945, "dielectric_dependent_pbe0_with_vibrations": 4.559}, "cations": {"Ga": {"anions_around": 4.432, "median_bond_angstrom": 1.882}, "Ho": {"anions_around": 6.778, "median_bond_angstrom": 2.297}}, "largest_force_left_ev_angstrom": 0.039, "structure_from_learned_potential": {"lattice_angstrom": [[11.473, 0.0, 0.0], [0.0, 11.473, 0.0], [0.0, 0.0, 11.473]], "sites_fractional": [["Ga", 0.0034, 0.7696, 0.8115], ["O", 0.2877, 0.0134, 0.3841], ["O", 0.7141, 0.6371, 0.3229], ["O", 0.6942, 0.0693, 0.5734], ["O", 0.3809, 0.5455, 0.9162], ["O", 0.0034, 0.0913, 0.4361], ["Ga", 0.7149, 0.2109, 0.6443], ["Ga", 0.9416, 0.3856, 0.8476], ["O", 0.204, 0.6425, 0.6053], ["Ga", 0.6121, 0.0637, 0.3984], ["O", 0.5292, 0.4515, 0.7227], ["O", 0.5378, 0.931, 0.4741], ["Ga", 0.6524, 0.4019, 0.8198], ["Ho", 0.1575, 0.0269, 0.5392], ["Ho", 0.9059, 0.8395, 0.0431], ["O", 0.1931, 0.2119, 0.9796], ["O", 0.0938, 0.413, 0.9267], ["Ho", 0.0234, 0.6996, 0.5038], ["O", 0.5853, 0.3392, 0.291], ["O", 0.8755, 0.2187, 0.6388], ["Ga", 0.8561, 0.5601, 0.6814], ["Ga", 0.7732, 0.5412, 0.0531], ["O", 0.3027, 0.8856, 0.5742], ["O", 0.2543, 0.4206, 0.7133], ["Ga", 0.1414, 0.5354, 0.7218], ["Ga", 0.568, 0.9834, 0.6229], ["O", 0.8689, 0.8818, 0.2373], ["O", 0.3098, 0.3708, 0.1005], ["O", 0.1016, 0.6361, 0.8431], ["O", 0.0027, 0.4501, 0.7032], ["O", 0.3954, 0.2894, 0.8641], ["O", 0.2585, 0.1932, 0.5867], ["O", 0.7985, 0.4351, 0.7682], ["O", 0.8994, 0.4989, 0.9653], ["Ga", 0.5833, 0.7142, 0.7142], ["Ga", 0.3127, 0.7542, 0.6654], ["O", 0.6462, 0.2427, 0.7894], ["O", 0.8199, 0.6775, 0.1172], ["O", 0.441, 0.8734, 0.1193], ["Ga", 0.4833, 0.0317, 0.1053], ["Ga", 0.7356, 0.2972, 0.2279], ["O", 0.1058, 0.4942, 0.1505], ["Ga", 0.3934, 0.9478, 0.8317], ["O", 0.7767, 0.1729, 0.131], ["O", 0.646, 0.8655, 0.7018], ["O", 0.9172, 0.2229, 0.8764], ["Ga", 0.4194, 0.7352, 0.1969], ["Ga", 0.0503, 0.5647, 0.9822], ["O", 0.0437, 0.8756, 0.5294], ["O", 0.4542, 0.6818, 0.6197], ["Ga", 0.3839, 0.8993, 0.4351], ["Ga", 0.8342, 0.1304, 0.9853], ["Ga", 0.3845, 0.4373, 0.805], ["Ga", 0.4588, 0.2794, 0.3686], ["O", 0.4093, 0.3901, 0.4915], ["Ga", 0.8488, 0.7218, 0.2768], ["O", 0.3482, 0.1159, 0.1325], ["O", 0.8588, 0.2899, 0.3288], ["Ga", 0.1453, 0.3398, 0.063], ["Ga", 0.5746, 0.8242, 0.0141], ["Ga", 0.2532, 0.3124, 0.4895], ["O", 0.5127, 0.1665, 0.4584], ["Ga", 0.731, 0.9729, 0.2071], ["O", 0.5831, 0.5397, 0.4608], ["O", 0.7666, 0.0472, 0.3512], ["O", 0.6934, 0.3376, 0.5512], ["O", 0.3922, 0.7601, 0.3558], ["O", 0.9462, 0.0394, 0.0517], ["O", 0.8816, 0.9777, 0.699], ["O", 0.4873, 0.0547, 0.7389], ["O", 0.9501, 0.6918, 0.6812], ["O", 0.2876, 0.0514, 0.8756], ["O", 0.7085, 0.8967, 0.0677], ["O", 0.1006, 0.366, 0.454], ["O", 0.5794, 0.0302, 0.2366], ["O", 0.0836, 0.2779, 0.203], ["Ga", 0.5607, 0.4198, 0.5659], ["O", 0.6427, 0.4885, 0.9558], ["Ho", 0.3879, 0.5914, 0.4508], ["Ga", 0.3673, 0.2361, 0.0155], ["Ho", 0.9607, 0.1245, 0.254], ["O", 0.7047, 0.6314, 0.6465], ["O", 0.5415, 0.6805, 0.0949], ["Ho", 0.8722, 0.9592, 0.4994], ["Ho", 0.238, 0.2126, 0.7756], ["O", 0.012, 0.6738, 0.3104], ["O", 0.1279, 0.0426, 0.1953], ["O", 0.8426, 0.7897, 0.8685], ["O", 0.5835, 0.7192, 0.8759], ["O", 0.5241, 0.17, 0.0137], ["O", 0.0556, 0.8856, 0.9031], ["O", 0.0962, 0.0994, 0.7215], ["O", 0.5179, 0.961, 0.9392], ["Ga", 0.6161, 0.5098, 0.2863], ["Ga", 0.735, 0.6355, 0.484], ["O", 0.2457, 0.501, 0.3339], ["O", 0.7274, 0.4498, 0.1758], ["Ho", 0.9076, 0.3447, 0.5012], ["O", 0.461, 0.5524, 0.2617], ["Ga", 0.9447, 0.1196, 0.7428], ["O", 0.7362, 0.0504, 0.8794], ["Ga", 0.1208, 0.4025, 0.2967], ["Ga", 0.1195, 0.6545, 0.1947], ["Ga", 0.7727, 0.9111, 0.7944], ["Ga", 0.5195, 0.5964, 0.9594], ["O", 0.0506, 0.7055, 0.0619], ["O", 0.8684, 0.5354, 0.5165], ["O", 0.3491, 0.8016, 0.809], ["O", 0.8361, 0.7669, 0.4529], ["Ga", 0.3246, 0.5024, 0.1877], ["Ho", 0.1432, 0.0243, 0.0016], ["O", 0.2991, 0.2568, 0.3352], ["Ga", 0.2545, 0.11, 0.2631], ["Ga", 0.5793, 0.1121, 0.8718], ["O", 0.2793, 0.6583, 0.1574]]}, "structure_after_r2scan": {"lattice_angstrom": [[11.296, -0.12, -0.007], [-0.12, 11.472, -0.491], [-0.007, -0.491, 11.484]], "sites_fractional": [["Ga", 0.0042, 0.762, 0.8132], ["O", 0.2951, 0.0156, 0.3851], ["O", 0.7197, 0.6253, 0.3136], ["O", 0.6941, 0.0706, 0.5726], ["O", 0.3832, 0.5302, 0.9641], ["O", 0.0062, 0.1153, 0.4438], ["Ga", 0.706, 0.2217, 0.6377], ["Ga", 0.941, 0.3766, 0.8366], ["O", 0.1913, 0.6493, 0.5949], ["Ga", 0.6101, 0.0669, 0.4034], ["O", 0.523, 0.4669, 0.7444], ["O", 0.5416, 0.9305, 0.469], ["Ga", 0.6528, 0.4052, 0.8211], ["Ho", 0.1599, 0.04, 0.537], ["Ho", 0.9047, 0.8327, 0.0466], ["O", 0.1251, 0.1931, 0.9866], ["O", 0.1034, 0.3894, 0.8908], ["Ho", 0.0198, 0.706, 0.4967], ["O", 0.5865, 0.3325, 0.2947], ["O", 0.8717, 0.2253, 0.6414], ["Ga", 0.8542, 0.5503, 0.6706], ["Ga", 0.7867, 0.5252, 0.0592], ["O", 0.3009, 0.8909, 0.5724], ["O", 0.2637, 0.445, 0.7075], ["Ga", 0.1332, 0.5428, 0.7007], ["Ga", 0.5769, 0.9736, 0.6231], ["O", 0.8638, 0.8817, 0.244], ["O", 0.301, 0.3465, 0.0986], ["O", 0.1027, 0.6313, 0.8382], ["O", 0.0003, 0.4438, 0.6849], ["O", 0.3736, 0.2908, 0.8628], ["O", 0.2568, 0.2025, 0.6174], ["O", 0.8013, 0.4457, 0.7752], ["O", 0.9161, 0.4773, 0.9752], ["Ga", 0.5747, 0.7062, 0.7144], ["Ga", 0.3073, 0.7606, 0.6551], ["O", 0.6455, 0.2451, 0.7914], ["O", 0.8147, 0.6745, 0.112], ["O", 0.4262, 0.8831, 0.1091], ["Ga", 0.4851, 0.0393, 0.1015], ["Ga", 0.7377, 0.2889, 0.2371], ["O", 0.1337, 0.4977, 0.103], ["Ga", 0.3889, 0.9635, 0.8312], ["O", 0.779, 0.1585, 0.1374], ["O", 0.6422, 0.8545, 0.7006], ["O", 0.9035, 0.218, 0.8736], ["Ga", 0.4128, 0.7537, 0.1894], ["Ga", 0.066, 0.5556, 0.9701], ["O", 0.0444, 0.8856, 0.5058], ["O", 0.4463, 0.6783, 0.613], ["Ga", 0.3836, 0.9015, 0.4361], ["Ga", 0.8475, 0.1227, 0.9892], ["Ga", 0.3771, 0.4398, 0.8245], ["Ga", 0.4629, 0.2854, 0.3853], ["O", 0.4118, 0.4049, 0.5038], ["Ga", 0.8455, 0.7218, 0.2725], ["O", 0.3397, 0.1093, 0.1212], ["O", 0.859, 0.2874, 0.3397], ["Ga", 0.1315, 0.333, 0.0696], ["Ga", 0.5682, 0.8311, 0.0097], ["Ga", 0.2704, 0.3426, 0.5662], ["O", 0.511, 0.1721, 0.4674], ["Ga", 0.733, 0.9861, 0.2022], ["O", 0.5824, 0.5419, 0.4488], ["O", 0.7666, 0.0557, 0.3533], ["O", 0.6821, 0.3524, 0.5672], ["O", 0.396, 0.7615, 0.3496], ["O", 0.9481, 0.0306, 0.0625], ["O", 0.8709, 0.9686, 0.6845], ["O", 0.4944, 0.0503, 0.7411], ["O", 0.9524, 0.6853, 0.6755], ["O", 0.2941, 0.0783, 0.8941], ["O", 0.71, 0.8989, 0.0629], ["O", 0.1343, 0.374, 0.4808], ["O", 0.5763, 0.0389, 0.2357], ["O", 0.0791, 0.2932, 0.2196], ["Ga", 0.5673, 0.4588, 0.5816], ["O", 0.6485, 0.4894, 0.9643], ["Ho", 0.3933, 0.5907, 0.4216], ["Ga", 0.3725, 0.2246, 0.0067], ["Ho", 0.965, 0.1326, 0.2583], ["O", 0.6915, 0.6105, 0.6408], ["O", 0.546, 0.6997, 0.1035], ["Ho", 0.8728, 0.9619, 0.4847], ["Ho", 0.1964, 0.2207, 0.8049], ["O", 0.0068, 0.6704, 0.3044], ["O", 0.1288, 0.0436, 0.2082], ["O", 0.841, 0.786, 0.8655], ["O", 0.5662, 0.7132, 0.8761], ["O", 0.5309, 0.1795, 0.0145], ["O", 0.0578, 0.8828, 0.9063], ["O", 0.0835, 0.0908, 0.7142], ["O", 0.5178, 0.9665, 0.9394], ["Ga", 0.6154, 0.4984, 0.2724], ["Ga", 0.7392, 0.6253, 0.4744], ["O", 0.2469, 0.5086, 0.31], ["O", 0.7337, 0.4296, 0.169], ["Ho", 0.9393, 0.3311, 0.5048], ["O", 0.4625, 0.536, 0.2386], ["Ga", 0.9288, 0.1152, 0.7349], ["O", 0.7417, 0.0447, 0.8794], ["Ga", 0.1832, 0.3649, 0.3255], ["Ga", 0.1165, 0.6485, 0.1897], ["Ga", 0.7764, 0.9018, 0.79], ["Ga", 0.5297, 0.5967, 0.9749], ["O", 0.0476, 0.7023, 0.0603], ["O", 0.8697, 0.5269, 0.5069], ["O", 0.3306, 0.8188, 0.8033], ["O", 0.8317, 0.7657, 0.4577], ["Ga", 0.322, 0.5056, 0.1459], ["Ho", 0.1496, 0.0169, 0.0172], ["O", 0.306, 0.2549, 0.335], ["Ga", 0.2671, 0.1043, 0.266], ["Ga", 0.591, 0.1141, 0.8723], ["O", 0.2776, 0.6668, 0.1539]]}, "run_times": ["r²SCAN and HSE06 on the channel's crystal in our DFT code (4 atoms): 11 s on 16 vCPUs (Intel Xeon).", "melt, quench and vibrations of the glass with PET-MAD, 6 runs (115 atoms): 1,730 to 2,681 s each on 4 vCPUs (AMD EPYC).", "r²SCAN relaxation of the glass in our DFT code, 6 runs (115 atoms): 119 to 554 s each on 16 vCPUs (AMD EPYC, Intel Xeon).", "levels of the glass in our DFT code, once with HSE06 and twice with dielectric-dependent PBE0, 6 runs (115 atoms): 559 to 758 s each on 16 vCPUs (Intel Xeon).", "melt and quench of the insulator on the channel with PET-MAD, 10 runs (302 atoms): 1,164 to 4,135 s each on 16 vCPUs (AMD EPYC).", "r²SCAN relaxation of the stack in our DFT code, 10 runs (392 atoms): 385 to 865 s each on 16 vCPUs (AMD EPYC, Intel Xeon)."]}